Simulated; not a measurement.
{"film": "amorphous InGaZnO₄ of low density (5.24 g/cm³)", "defect": "one H in an oxygen vacancy", "method": "Plane-wave PAW DFT in VASP 6.6.1, with the potentials In_d, Ga_d_GW, Zn, O and H, at 450 eV, in a periodic amorphous cell of about 72 metal atoms, made self-consistent at the one k-point (¼, ¼, ¼). Each run begins with a rough one in PBEsol, which in a charged cell gives a BRMIX warning, as it starts from neutral atoms. Every run is a single point at a structure that r²SCAN relaxed in our DFT code, in a cell that a learned potential had quenched. A defect's structure is a minimum from a search about one site. It needn't be the lowest there, nor its charge the stable one. The cell has one defect for about 100 O, and a uniform background cancels any charge. Its O are matched to the perfect film's by the least movement, which also names any vacant site, and a distance from the defect is from the nearest of that site and its H. r²SCAN and LAK are meta-GGAs, and HSE06 is a screened hybrid. A hyperfine coupling, as ESR or ENDOR sees it, is between the cell's one unpaired electron and a nucleus, with the atoms at rest, scalar relativity and no spin–orbit coupling. It has an isotropic (Fermi contact) part and a dipolar one, and its principal values include both. The core's polarisation is included for O, and left out for the metals. The nuclear g-factors are 5.586 for ¹H, −0.758 for ¹⁷O, 1.231 for ¹¹⁵In, 1.344 for ⁶⁹Ga and 0.350 for ⁶⁷Zn, from PySCF's table. An atom's spin is that within its own sphere, so the atoms' spins add up to less than one, and H's small sphere holds only about 37% of a neutral H atom's. The spread is the share of the atoms over which the spin lies, by the participation ratio of their spins' sizes. The pattern's standard deviation is that in field of all the ESR lines together, resolved splittings included, from the couplings of all the cell's In, Ga and H, taken as those isotopes, over all directions, at a g of 2 and in a much greater field. It isn't one line's width, and where one nucleus gives most of it, ESR may see separate lines. In, Ga and Zn count as bonded to O within 2.65, 2.35 and 2.5 Å, and to H within 2.45, 2.2 and 2.25, and H to O within 1.3.", "film's_making": "The film is modelled by 8 cubic, periodic and stoichiometric cells of 168 atoms, with no surface and no hydrogen of their own. A learned potential cooled each from a melt, at 10 K/ps from 1,900 to 700 K, in a swollen box that it then released, which left it less dense, with wider voids. r²SCAN relaxed the cells to zero pressure, though a cube keeps a shear stress of about 1 GPa, and aged them: it put a vacancy (neutral, and +2) or a proton at each O, or a hydride beside each metal atom, relaxed, undid that and relaxed again, and kept any form that was over 0.04 eV lower with no O–O or metal–metal bond. A wider search can still find lower ones. A sputtered or ALD film isn't made so, and its structure may differ.", "known_errors": "Such a form is almost never the stable one, and many sites have none. Of about 2,100, 99% lay over the mean of the two neighbouring charges in HSE06, and a neutral H atom by 1.7 to 3.2 eV. In eight small radicals in r²SCAN, each element's largest principal values were on average within 3% of those of PySCF with all electrons. In another, whose spin lies in a p orbital of O, r²SCAN's isotropic part there was 50% too large, and HSE06's 4%. At a Zn with spin in its d shell, the core's term that is left out can exceed the isotropic coupling. In six defects' cells in r²SCAN, four k-points moved the largest isotropic coupling by at most 3%, though in three the gap closed, so a larger cell, which wasn't tried, might not hold the electron so. LAK's and HSE06's values are at r²SCAN's structure, and would differ at their own. No second code has repeated a film.", "lab_check": "Against the largest principal values at ten nuclei, of interstitial Zn in ZnSe, H in CaF₂, muonium in MgO and the radicals ZnH, GaO and InO, HSE06's median miss was 5%, with eight within 30%, which passes our bars of 15% and three quarters. r²SCAN's was 5%, and LAK's 6%. But the only Ga and In among them, in GaO and InO, were 46 and 68% too small in HSE06, 30 and 44% in r²SCAN, and 10 and 12% in LAK. We found no measured coupling of a vacancy, or in a film.", "series": "Hyperfine couplings: single H atoms in oxygen vacancies in amorphous InGaZnO₄ of low density (5.24 g/cm³)", "cell": {"name": "cell 4, site 93", "atoms_with_no_defect": "In24 Ga24 Zn24 O96", "side_Å": 13.5, "film's_density_g/cm³": 5.24}, "charge": "0", "hydrogen_is": "H on metal", "metals_about_the_vacant_site_in_the_perfect_film": "Ga2Zn", "atoms_within_4_Å_of_the_defect_or_described_below,_by_their_numbers_in_this_cell,_xyz_in_Å": "the vacant site: -0.76 0.18 -0.79; H 167: 0.00 0.00 0.00; Ga 38: 1.28 0.77 -0.76; Ga 26: -0.55 -1.50 1.03; O 99: 0.81 2.51 -0.36; Zn 48: -2.77 1.75 -1.59; O 97: 1.18 0.67 -2.60; O 114: 2.73 -0.24 -0.25; O 116: 0.27 -2.75 -0.03; O 124: -3.46 -0.03 -1.32; Zn 53: 1.95 -1.97 -0.23; O 115: -2.34 -1.64 1.04; In 19: -0.54 2.80 1.35; O 137: -1.74 1.63 -3.48; O 128: -2.31 2.97 0.14; Ga 28: 0.05 1.72 -3.67; O 150: -1.58 1.32 2.69; Zn 68: -3.99 -0.63 0.41; Ga 39: -3.77 -1.51 -2.41; O 92: 0.80 2.40 2.87; O 73: -2.54 -2.92 -2.31; Zn 56: -0.34 -4.54 -0.62", "about_this_form": ["The perfect film here is a lower form of the cell, to which the search for this defect led."], "electrons": "one more than O²⁻, OH⁻, H⁻ and H₂ need", "energy_over_the_mean_of_the_two_neighbouring_charges'_forms_in_HSE06_in_dft,_which_is_positive_if_this_form_is_never_the_stable_one_eV": 1.26, "spin's_spread": {"r²SCAN": 0.021, "LAK": 0.022, "HSE06": 0.02}, "atom_with_the_most_spin_in_its_sphere": {"r²SCAN": "Ga 26", "LAK": "Ga 26", "HSE06": "Ga 26"}, "nuclei,_which_are_any_H_and_the_atoms_with_the_most_spin_or_contact_density": [{"nucleus": "¹H of atom 167", "neighbours_(and_how_many_O_each_metal_has)": "Ga at 1.67 Å (3 O), Ga at 1.90 Å (2 O); nearest O at 2.66 and 2.75 Å", "spin_in_s,_p_and_d": {"r²SCAN": "0.013 0.002 0.000", "LAK": "0.011 0.002 0.000", "HSE06": "0.011 0.002 0.000"}, "isotropic_coupling_MHz": {"r²SCAN": 50.5, "LAK": 45.3, "HSE06": 44.5}, "principal_values_MHz": {"r²SCAN": [43.0, 44.2, 64.4], "LAK": [37.7, 39.0, 59.2], "HSE06": [36.6, 38.1, 58.9]}}, {"nucleus": "⁶⁹Ga of atom 26", "neighbours": "O at 1.80 and 1.83 Å; H at 1.90 Å; nearest metal Zn at 2.83 Å", "from_the_defect_Å": 1.9, "in_the_perfect_film": "O at 1.83, 1.83, 1.86 and 1.93 Å; nearest metal Zn at 3.13 Å", "moved_from_there_Å": 1.83, "spin_in_s,_p_and_d": {"r²SCAN": "0.170 0.124 0.004", "LAK": "0.172 0.116 0.002", "HSE06": "0.179 0.124 0.008"}, "isotropic_coupling_MHz": {"r²SCAN": 3346, "LAK": 3460, "HSE06": 3485}, "principal_values_MHz": {"r²SCAN": [3269, 3271, 3497], "LAK": [3380, 3384, 3615], "HSE06": [3406, 3408, 3643]}}, {"nucleus": "¹⁷O of atom 116", "neighbours_(and_how_many_O_each_metal_has)": "Ga at 1.83 Å (2 O), Zn at 1.87 Å (3 O), Zn at 1.98 Å (4 O)", "from_the_defect_Å": 2.76, "in_the_perfect_film": "Ga at 1.83 Å (4 O), Zn at 1.84 Å (3 O), Zn at 1.96 Å (4 O)", "moved_from_there_Å": 0.43, "spin_in_s,_p_and_d": {"r²SCAN": "0.008 0.087 0.000", "LAK": "0.008 0.094 0.000", "HSE06": "0.008 0.085 0.000"}, "isotropic_coupling_MHz": {"r²SCAN": -68, "LAK": -71, "HSE06": -66}, "principal_values_MHz": {"r²SCAN": [-50, -51, -104], "LAK": [-54, -55, -106], "HSE06": [-48, -49, -102]}}, {"nucleus": "¹⁷O of atom 115", "neighbours_(and_how_many_O_each_metal_has)": "Ga at 1.80 Å (2 O), Ga at 1.86 Å (4 O), Zn at 2.04 Å (4 O)", "from_the_defect_Å": 3.03, "in_the_perfect_film": "Ga at 1.83 Å (4 O), Ga at 1.83 Å (4 O), Zn at 2.03 Å (4 O)", "moved_from_there_Å": 0.2, "spin_in_s,_p_and_d": {"r²SCAN": "0.006 0.079 0.000", "LAK": "0.006 0.083 0.000", "HSE06": "0.007 0.077 0.000"}, "isotropic_coupling_MHz": {"r²SCAN": -54.2, "LAK": -56.5, "HSE06": -54.4}, "principal_values_MHz": {"r²SCAN": [-37.4, -37.9, -87.4], "LAK": [-40.3, -41.0, -88.2], "HSE06": [-37.7, -38.5, -86.9]}}, {"nucleus": "⁶⁹Ga of atom 38", "neighbours": "O at 1.84, 1.85 and 1.85 Å; H at 1.67 Å; nearest metal Zn at 2.86 Å", "from_the_defect_Å": 1.67, "in_the_perfect_film": "O at 1.85, 1.85, 1.86 and 1.86 Å; nearest metal Zn at 2.87 Å", "moved_from_there_Å": 0.29, "spin_in_s,_p_and_d": {"r²SCAN": "0.016 0.022 0.004", "LAK": "0.016 0.022 0.003", "HSE06": "0.016 0.023 0.004"}, "isotropic_coupling_MHz": {"r²SCAN": 320, "LAK": 294, "HSE06": 312}, "principal_values_MHz": {"r²SCAN": [304, 305, 350], "LAK": [278, 279, 324], "HSE06": [296, 297, 343]}}, {"nucleus": "⁶⁷Zn of atom 56", "neighbours": "O at 1.94, 1.98, 2.00 and 2.09 Å; nearest metal Zn at 3.26 Å", "from_the_defect_Å": 4.59, "in_the_perfect_film": "O at 1.93, 1.96, 1.96 and 2.07 Å; nearest metal Ga at 3.22 Å", "moved_from_there_Å": 0.07, "spin_in_s,_p_and_d": {"r²SCAN": "0.004 0.003 0.002", "LAK": "0.003 0.003 0.002", "HSE06": "0.004 0.003 0.002"}, "isotropic_coupling_MHz": {"r²SCAN": 17.0, "LAK": 14.8, "HSE06": 14.9}, "principal_values_MHz": {"r²SCAN": [16.0, 16.1, 18.8], "LAK": [13.8, 14.0, 16.7], "HSE06": [14.1, 14.2, 16.6]}}, {"nucleus": "⁶⁷Zn of atom 53", "neighbours": "O at 1.87, 1.88 and 1.90 Å; nearest metal Ga at 2.83 Å", "from_the_defect_Å": 2.78, "in_the_perfect_film": "O at 1.84, 1.89 and 1.89 Å; nearest metal Ga at 2.87 Å", "moved_from_there_Å": 0.22, "spin_in_s,_p_and_d": {"r²SCAN": "-0.001 -0.002 0.002", "LAK": "-0.002 -0.002 0.002", "HSE06": "-0.001 -0.001 0.001"}, "isotropic_coupling_MHz": {"r²SCAN": -4.1, "LAK": -6.4, "HSE06": -2.6}, "principal_values_MHz": {"r²SCAN": [-3.7, -4.2, -4.5], "LAK": [-6.0, -6.5, -6.8], "HSE06": [-2.2, -2.7, -2.9]}}], "ESR_pattern's_standard_deviation_mT": {"whole": {"r²SCAN": 134.3, "LAK": 138.8, "HSE06": 139.9}, "without_the_nucleus_that_adds_most": {"r²SCAN": 13.2, "LAK": 12.0, "HSE06": 12.7}}, "run_times": ["r²SCAN single point with spin, and hyperfine couplings, in VASP (168 atoms): 2,120 s on 16 vCPUs (AMD EPYC).", "LAK single point with spin, and hyperfine couplings, in VASP (168 atoms): 2,478 s on 16 vCPUs (AMD EPYC).", "HSE06 single point with spin, and hyperfine couplings, in VASP (168 atoms): 4,031 s on 32 vCPUs (AMD EPYC)."]}